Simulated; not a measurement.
{"formula": "ZrGaGe", "space_group": "Cmcm", "property": "optical response and colour of a metal", "method": {"name": "r²SCAN", "program": "dft", "known_error": "In our tests on 21 metals, its reflectance near 633 nm missed the measured one by 4 percentage points in the median, but by 19 to 28 in copper, TiN and AuAl₂, and in an earlier test by 38 in VN."}, "notes": ["The spectrum is that of independent particles, without local fields or spin–orbit coupling. The free electrons' damping isn't calculated, but taken as 0.1 eV. The transitions between bands are smeared by 0.1 eV, and their lifetimes, which would smooth peaks and dips, are left out.", "A reflectance is a flat surface's at normal incidence, and the colour is that of its mirror reflection in daylight. They and ε are means over polarisations. The film is free-standing and has that mean ε, and the sunlight is AM1.5G. The sphere is far smaller than the wavelength, and a value for a range is a mean over photon energy. The dip is the lowest clear local minimum from 390 to 750 nm, and its place is only rough.", "The lowest plasmon is taken as the first energy at which ε₁ rises through zero with an ε₂ under 2, or under 5 if that zero is sharp. The strongest peak of energy loss can lie far higher. Over 8 eV ε₁ often grazes zero, so the plasmon can be many eV wide, and another zero could have counted. Its energy hasn't been tested against measurement."], "structure": {"cell": {"a": 3.845, "b": 14.893, "c": 3.809}, "sites": [["Zr", "4c", 0, 0.0966, 0.25], ["Ga", "4c", 0, 0.7518, 0.25], ["Ge", "4c", 0, 0.434, 0.25]], "relaxed_in": "r²SCAN", "starting_structure": "a calculated one from the Alexandria database"}, "values": {"unscreened_plasma_energy_of_free_electrons_eV": 4.85, "least_unscreened_plasma_energy_over_polarisations_eV": 3.89, "polarisation_of_plasmon_and_onset": "along c", "lowest_plasmon_eV": 16.96, "interband_onset_eV": null, "reflectance_percent": {"450 nm": 55, "550 nm": 53, "633 nm": 49, "650 nm": 49}, "permittivity_at_633_nm": {"ε1": 11, "ε2": 20}, "dip_in_reflectance": {"wavelength_nm": 720, "reflectance_percent": 48}, "interband_ε2": {"0.5 eV": 38, "0.75 eV": 27, "1 eV": 23, "1.25 eV": 19, "1.5 eV": 18, "2 eV": 20, "3 eV": 20, "5 eV": 12}, "colour_CIELAB": {"L*": 78, "a*": -3, "b*": -3, "C*": 4}, "sunlight_absorbed_by_an_opaque_piece_percent": 45, "daylight_through_a_10_nm_film_percent": 18, "width_of_hyperbolic_range_eV": 0.0, "absorption_of_a_small_sphere_in_water_um2_per_um3": {"400 to 700 nm": 9.5, "700 to 1350 nm": 6.0}, "mean_interband_ε2_from_800_to_2500_nm": 24}, "ground_state": {"method": "r²SCAN", "program": "dft", "energy_above_hull_meV_per_atom": 35, "magnetic_order": "none"}, "notes_on_the_results": {"notes": ["The free electrons' plasma energy is 4.85 eV (5.3 along a, 3.9 along b and 5.3 along c). The plasmon is given for light polarised along c, where the crystal conducts best. That polarisation's ε₁ first rises through zero at 1.30 eV, but with an ε₂ of 19 that is too damped to count as a plasmon. The lowest zero that is sharp, or has little loss, is the plasmon at 16.96 eV.", "Up to 8 eV, the mean ε₂ of the transitions between bands has a local peak of 28 at 2.4 eV. For light polarised along c, the ε₂ of the transitions between bands is already over 1 at 0.3 eV, the lowest energy that is looked at, so no onset is given. A clear window, in which it stays under 1 just above the plasmon, is looked for only where the plasmon lies under 5 eV.", "At 633 nm, by axis, ε is 13 + 15i along a, 11 + 27i along b and 8.6 + 20i along c. Depending on the polarisation, it reflects 44% along a, 54% along b and 49% along c, a contrast of 10 points.", "The absorption of a small sphere of it in water has no strong, clear peak between 0.5 and 5 eV, but rises to 45 μm² per μm³ by 5 eV. The sphere's plasmon needs ε₁ near −3.5 and a small ε₂.", "From 2.59 eV to 3.43 eV, ε₁ is negative for one polarisation and positive for another, and that is the widest of several such stretches. But to count as hyperbolic it has to be larger in size than ε₂ in both, and no such range is 0.05 eV wide. Within that stretch it comes nearest at 3.00 eV, where ε is 0.96 + 20i along a, −5.1 + 20i along b and 7.8 + 21i along c."]}, "run_times": {"this_property": ["r²SCAN single point with independent-particle optics (6 atoms, 512 k-points, 43 empty bands, k·p interpolation between the k-points): 19 min on 4 vCPUs (AMD EPYC)."]}}